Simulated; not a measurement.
{"formula": "Ag2SnBi", "space_group": "P4/mmm", "property": "Mössbauer parameters", "of": {"nucleus": "119Sn"}, "method": {"name": "r²SCAN", "program": "dft", "known_error": "In our tests its isomer shifts missed 27 measured ones by 0.12 mm/s on average, and its splittings were typically a quarter off, and too large for tin(II)."}, "notes": ["The parameters are for atoms at rest. Velocities are for the γ ray of 23.87 keV. The splitting has the sign of eQVzz, for the excited level's tabulated quadrupole moment Q of −132 mb (Stone, IAEA, INDC(NDS)-0833, 2021).", "The isomer shift is against CaSnO₃ or SnO₂, from the density at the nucleus by a straight line that is fitted to the measured shifts of 27 sites. How well it ranks similar crystals hasn't been tested.", "Spin–orbit coupling is left out, which can move the gradients at and beside Sn and Bi. In our tests it moved some heavy elements' by next to nothing, and Bi's in Bi₂Se₃ by over half.", "The remaining notes are on the crystal's structure and ground state.", "r²SCAN puts grey tin, the reference for Sn, about 0.1 eV per atom too far below white tin, the metal (against the real difference in Mehl et al., arXiv:2010.07168). So a metal's formation energy can be about 0.1 eV too high for each Sn atom, as our fit to measured intermetallics also finds, with a wide scatter. That changes its energy above the hull only where elemental Sn is a competing phase."], "values": {"sites": {"Sn": {"isomer_shift_mm_per_s": 2.81, "quadrupole_splitting_mm_per_s": 0.16, "Vzz_1e21_V_per_m2": -1.87, "asymmetry": 0, "Vzz_axis": "along c (towards a neighbouring Bi)"}}}, "structure": {"cell": {"a": 3.788, "c": 6.498}, "sites": [["Ag", "2g", 0, 0, 0.2263], ["Sn", "1c", 0.5, 0.5, 0], ["Bi", "1d", 0.5, 0.5, 0.5]], "relaxed_in": "r²SCAN", "starting_structure": "a calculated one from the Alexandria database"}, "ground_state": {"method": "r²SCAN", "program": "dft", "energy_above_hull_meV_per_atom": 195, "magnetic_order": "none"}, "notes_on_the_results": {"notes": ["At Sn, a coarser mesh of k-points changes the quadrupole splitting by 0.01 mm/s.", "By Löwdin's projections, Sn's valence shell holds 1.78 s and 2.74 p electrons, of which the p orbital along the axis of Vzz holds 0.89 electrons, and the two across it 0.93 each on average. These counts move charge from anions to cations, so they compare only between sites with like neighbours, and to about 0.03 electron. In our tests an imbalance of under 0.2 electron followed the gradient poorly. In a few test crystals an s electron was worth about +3.6 mm/s of shift, and a p electron −0.4."]}, "run_times": {"this_property": ["r²SCAN single point with electric field gradients (4 atoms, 10,584 k-points): 13 s on 16 vCPUs (Intel Xeon).", "r²SCAN single point with electric field gradients (4 atoms, 4,050 k-points): 37 s on 4 vCPUs (Intel Xeon).", "r²SCAN single point (4 atoms, 2,250 k-points): 33 s on 4 vCPUs (Intel Xeon).", "Together these used 8.1 vCPU-minutes."]}}